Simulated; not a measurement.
{"formula": "CuAlSe2", "space_group": "I-42d", "property": "phonon spectrum", "method": {"name": "harmonic phonons by finite displacements in r²SCAN", "program": "The DFT code for the forces and phonopy 4.13 for the interpolation, with our own scripts for the force constants and sums", "known_error": "In our tests of r²SCAN on insulators without moments, the highest optical frequency at Γ, without any longitudinal shift, was typically 1.3% from the measured one (91 crystals) and the entropy at 298 K 1.2% (62), with nine in ten within about 6 and 4%, but one soft polar mode was 30% too low."}, "notes": ["The force constants are from frozen waves at 4 distinct wavevectors, on a superlattice that is at least 11 Å across.", "The LO–TO splitting is from Born charges and ε∞ found by perturbation theory with r²SCAN.", "The optical frequencies at Γ are without the shift of the longitudinal modes.", "The sums over the modes are given whether or not the crystal survives to each temperature, and leave out anharmonicity and thermal expansion.", "An instability between the calculated wavevectors could be missed, as could a weak one to a uniform strain.", "The Debye temperature is that of a Debye spectrum with the same mean frequency, and can lie far from the usual one, which rests on the sound waves.", "The dispersion's lines are in the reciprocal axes of the conventional cell, and run from Γ up to the wave that doubles the primitive cell. A point with * is interpolated, which is least sure for the lowest branches, and can make a real mode imaginary. At ζ = 0 the longitudinal modes have their shift for that direction.", "Wavevectors q are in the reciprocal axes of the conventional cell.", "The remaining notes are on the crystal's structure and ground state.", "r²SCAN puts Cu's and Ag's filled d levels too high, so such a compound's gap is typically 0.6 to 1.1 eV too narrow, and can close."], "structure": {"cell": {"a": 5.595, "c": 11.049}, "sites": [["Cu", "4a", 0, 0, 0], ["Al", "4b", 0, 0, 0.5], ["Se", "8d", 0.2526, 0.25, 0.125]], "relaxed_in": "r²SCAN", "starting_structure": "a measured one from the Crystallography Open Database"}, "values": {"has_imaginary_modes": false, "highest_frequency_cm-1": 388, "optical_frequencies_at_gamma_cm-1": [65, 65, 91, 94, 112, 112, 162, 162, 178, 186, 186, 188, 188, 190, 212, 335, 338, 338, 359, 359, 367], "highest_longitudinal_frequency_at_gamma_cm-1": 388, "frequencies_at_zone_boundary_cm-1": {"q = (1/2, 1/2, 0)": [54, 54, 61, 61, 70, 70, 101, 101, 145, 145, 163, 163, 181, 181, 188, 188, 208, 208, 338, 338, 358, 358, 374, 374], "q = (0, 0, 1)": [55, 55, 70, 70, 77, 77, 93, 93, 135, 135, 162, 162, 185, 185, 187, 187, 203, 203, 331, 331, 370, 370, 380, 380], "q = (1/2, 0, 1/2)": [58, 60, 67, 77, 80, 92, 103, 109, 130, 136, 160, 163, 176, 186, 192, 194, 195, 203, 335, 336, 351, 358, 361, 387]}, "dispersion_cm-1": {"(ζ, 0, 0)": {"ζ = 0": [0, 0, 0, 65, 65, 91, 94, 112, 112, 162, 163, 178, 186, 186, 188, 189, 190, 212, 335, 338, 342, 359, 367, 388], "ζ = 1/4*": [38, 41, 61, 67, 69, 90, 92, 111, 111, 155, 161, 177, 179, 188, 189, 192, 193, 207, 333, 338, 347, 361, 361, 388], "ζ = 1/2*": [57, 63, 66, 71, 89, 92, 98, 109, 121, 146, 157, 167, 175, 187, 190, 194, 194, 204, 333, 338, 351, 359, 361, 387], "ζ = 3/4*": [56, 62, 68, 76, 80, 83, 94, 101, 138, 141, 155, 163, 179, 184, 188, 191, 199, 204, 333, 337, 359, 361, 374, 384], "ζ = 1": [55, 55, 70, 70, 77, 77, 93, 93, 135, 135, 162, 162, 185, 185, 187, 187, 203, 203, 331, 331, 370, 370, 380, 380]}, "(ζ, ζ, 0)": {"ζ = 0": [0, 0, 0, 65, 65, 91, 94, 112, 112, 162, 163, 178, 186, 186, 188, 189, 190, 212, 335, 338, 342, 359, 367, 388], "ζ = 1/8*": [25, 30, 48, 65, 67, 90, 93, 110, 112, 158, 162, 178, 182, 186, 187, 191, 194, 210, 334, 338, 344, 361, 364, 386], "ζ = 1/4*": [44, 55, 61, 67, 87, 88, 92, 104, 111, 152, 160, 174, 180, 183, 189, 194, 197, 208, 334, 338, 350, 359, 367, 381], "ζ = 3/8*": [55, 57, 62, 62, 73, 81, 95, 106, 125, 152, 162, 167, 179, 182, 187, 193, 202, 209, 337, 338, 356, 359, 371, 375], "ζ = 1/2": [54, 54, 61, 61, 70, 70, 101, 101, 145, 145, 163, 163, 181, 181, 188, 188, 208, 208, 338, 338, 358, 358, 374, 374]}, "(0, 0, ζ)": {"ζ = 0": [0, 0, 0, 65, 65, 91, 94, 112, 112, 162, 162, 178, 186, 186, 188, 188, 195, 212, 338, 338, 359, 359, 367, 374], "ζ = 1/4*": [19, 19, 35, 65, 65, 91, 92, 110, 110, 162, 162, 179, 183, 187, 187, 187, 195, 211, 336, 336, 363, 363, 367, 373], "ζ = 1/2*": [37, 37, 64, 65, 65, 87, 94, 105, 105, 162, 162, 172, 181, 186, 186, 188, 197, 210, 333, 333, 368, 371, 371, 372], "ζ = 3/4*": [51, 51, 67, 67, 74, 81, 98, 98, 111, 155, 162, 162, 184, 186, 186, 188, 199, 207, 332, 332, 369, 371, 377, 377], "ζ = 1": [55, 55, 70, 70, 77, 77, 93, 93, 135, 135, 162, 162, 185, 185, 187, 187, 203, 203, 331, 331, 370, 370, 380, 380]}}, "density_of_states": {"bin_width_cm-1": 20, "percent_of_modes": [0, 1, 7, 13, 9, 6, 2, 7, 9, 17, 5, 0, 0, 0, 0, 0, 8, 6, 7, 3]}, "mean_frequency_cm-1": 187, "mean_frequency_by_element_cm-1": {"Cu": 116, "Al": 309, "Se": 162}, "debye_temperature_of_the_mean_frequency_K": 359, "widest_gap_cm-1": 119, "branch_groups": [{"branches": 18, "range_cm-1": [0, 212], "kinetic_energy_percent": {"Se": 60, "Cu": 33}}, {"branches": 6, "range_cm-1": [331, 388], "kinetic_energy_percent": {"Al": 81, "Se": 19}}], "zero_point_energy_meV_per_atom": 34.8, "vibrational_free_energy_meV_per_atom": {"50 K": 34, "100 K": 30, "200 K": 11, "298 K": -19, "600 K": -152, "1000 K": -387}, "vibrational_entropy_J_per_K_mol_atoms": {"50 K": 4.2, "100 K": 11.9, "200 K": 24.4, "298 K": 33.2, "600 K": 49.9, "1000 K": 62.4}, "isochoric_heat_capacity_J_per_K_mol_atoms": {"50 K": 7.6, "100 K": 14.8, "200 K": 20.9, "298 K": 22.9, "600 K": 24.4, "1000 K": 24.7}, "isochoric_specific_heat_at_298_K_J_per_g_K": 0.369, "mean_on_site_force_constant_N_per_m": {"Cu": 61, "Al": 168, "Se": 151}, "rms_displacement_along_one_axis_at_298_K_Å": {"Cu": 0.129, "Al": 0.096, "Se": 0.095}, "rms_displacement_along_one_axis_at_0_K_Å": {"Cu": 0.054, "Al": 0.052, "Se": 0.042}, "rms_displacement_by_axis_at_298_K_Å": {"Cu": {"c": 0.129, "perpendicular to c": 0.13}, "Al": {"c": 0.095, "perpendicular to c": 0.097}, "Se": {"c": 0.096, "perpendicular to c": 0.094}}}, "ground_state": {"method": "r²SCAN", "program": "dft", "energy_above_hull_meV_per_atom": 0, "magnetic_order": "none"}, "notes_on_the_results": {"notes": ["The zone's boundary is listed only where a wave doubles the cell. The softest mode there has 54% of its kinetic energy on Cu and 45% on Se. Cu moves furthest."]}, "run_times": {"this_property": ["r²SCAN single point, 9 runs (8 atoms, 128 k-points): 12 to 26 s each on 4 vCPUs, summing to 3.4 min.", "r²SCAN single point, 23 runs (16 atoms, 64 k-points): 11 to 22 s each on 16 vCPUs, summing to 6.0 min.", "r²SCAN DFPT permittivity and Born charges with their ground state (8 atoms, 147 k-points, further k-points of its own for the field's response): 68 s on 16 vCPUs (Intel Xeon).", "phonopy, phonon spectrum and thermal properties from given force constants (8 atoms): 3 s on 4 vCPUs (AMD EPYC).", "phonopy, phonon density of states from given force constants (8 atoms): 3 s on 4 vCPUs (AMD EPYC).", "phonopy, phonon dispersion from given force constants (8 atoms): 3 s on 4 vCPUs (AMD EPYC).", "Together these used 2.1 vCPU-hours."]}}